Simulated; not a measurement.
{"material": "amorphous SiO₂/largely crystalline HfO₂ with an oxide layer of 75% Li and 25% Pr", "family": "dipole layers between amorphous silica and largely crystalline hafnia", "design": {"dopant": "Pr", "codopant": "Li", "share": 75}, "added_cations_1e14_per_cm2": {"Li": 5.44, "Pr": 1.81}, "method": "Learned potentials made this structure. NEP89 quenched the two films, and PET-MAD relaxed them, and then, with every mass set to 25 u, melted the middle of the stack at 5000 K, held it at 3200 K for 4.5 ps, cooled it to 1400 K in 9 ps and then to 100 K, and relaxed it. r²SCAN in our DFT code at 500 eV (PAW, Γ point, dipole correction) then relaxed it for up to 12 steps, towards 0.12 eV/Å. Atoms tagged 0 stayed where the potentials put them, and those tagged 2 moved as one body. The undoped stacks' and crystalline oxides' values were calculated beforehand in our DFT code, with the same PAW files. A threshold shift is the vacuum step of a blank, which is the same stack with a layer of HfO₂, less this stack's. The learned potential is poor for open 4f shells, so it melted La in place of Pr, and only the DFT relaxation tells the two apart. There Pr is trivalent, with its 4f electrons held in the core, so their levels are left out of the gap.", "check_against_measurements": "This method missed its check: for six elements, differences between mean shifts were 0.32 V off, where 0.25 was allowed and predicting no change gives 0.44. That supports a large change's direction, and not its size. The other quantities are unchecked. No measured shift was compared for Li. No measured shift was compared for Pr.", "limits": "There is no silicon channel, gate metal or fixed charge, and the layer was put at the interface by hand. The potentials have no explicit long-range electrostatics. PET-MAD's energies favour large dipoles more than r²SCAN's do, so it probably exaggerates differences between layers. The slab's free faces can set its gap. The melt's height is fixed by an assumed volume for each oxide, which the added thickness mostly repeats.", "note": "This is one small glass. Its step scatters from glass to glass by 0.6 to 1.2 V, depending on the layer, so only the mean of many is a prediction. A state's shares are as our DFT code divides it among the atoms, and another division would give other shares.", "caution": "Some of these results are doubtful; see the notes after them.", "zero_of_the_shifts": "The blank only adds HfO₂ to HfO₂, which should shift nothing, yet its vacuum step lies 0.26 ± 0.05 V from that of the stack with no layer, for an unknown cause. So the zero of these shifts is unsure by about that much, and those from the blank were mostly more negative than the measured ones.", "threshold_shift_of_all_cells_V": {"mean": -0.906, "standard_error": 0.068, "cells": 128, "mean_from_the_stack_with_no_layer": -0.641}, "r2SCAN": {"vacuum_step_hafnia_less_silica_eV": -0.602, "slab_gap_eV": 4.174, "highest_filled_state_shares": {"O": 0.92, "Si": 0.05, "Hf": 0.0, "Li": 0.03, "Pr": 0.0}, "lowest_empty_state_shares": {"O": 0.4, "Si": 0.0, "Hf": 0.59, "Li": 0.0, "Pr": 0.0}, "threshold_shift_V": -0.664, "largest_force_left_eV_per_angstrom": 0.112, "dopants": {"Li": {"effective_coordination_number": 3.14, "oxygen_bond_angstrom": 1.984, "share_of_its_oxygens_on_Si": 0.84, "share_of_its_oxygens_on_Hf": 0.26}, "Pr": {"effective_coordination_number": 5.97, "oxygen_bond_angstrom": 2.462, "share_of_its_oxygens_on_Si": 0.73, "share_of_its_oxygens_on_Hf": 0.55}}, "Si_O_Si_bridges": 40, "oxygens_on_one_Si": 16, "O_O_bonds": 0}, "structure_from_the_learned_potentials": {"cell_angstrom": [10.5, 10.5, 28.0], "elements": "O O Si O O O O O O Si Si O Si Si Si O O O Si O O O Si O O O Si Si O O Si O O O Si O Si O O Si O O O O O Si O Si O Si Si O O Si Si Si O O O O O Si O O O O Si Si O O O O Hf O O Hf Hf O O Hf O O O Hf O O O O O O O O O Hf O O O Hf Hf O O Hf O Hf O O Hf O Hf O Hf O O O Hf O Hf Hf O O O O O Hf Hf O Hf Hf Hf Hf O O O O O O Hf O O O O Hf O O Li Li O Pr O Li O O O Li Pr Li O Li", "tags": "01111011100000101111101111100001011011100010001001100011011011101101010121122121111122211211222211222111122221212111122222112112111111221122222211111111111111", "positions_angstrom": [[4.499, 5.243, 8.136], [1.594, 2.454, 9.992], [8.148, 5.718, 12.67], [8.264, 6.49, 11.232], [4.106, 5.616, 13.338], [5.368, 9.921, 7.966], [8.009, 6.635, 14.058], [7.692, 9.152, 14.558], [9.582, 8.13, 9.569], [0.792, 3.009, 8.786], [7.914, 2.068, 6.512], [8.447, 5.785, 8.645], [2.76, 0.124, 5.772], [0.438, 2.083, 6.002], [9.329, 6.533, 9.949], [2.792, 8.955, 5.358], [3.665, 3.622, 10.327], [1.168, 9.88, 10.185], [1.191, 8.008, 15.932], [9.249, 0.291, 9.796], [10.054, 1.584, 11.872], [0.823, 3.657, 5.617], [5.259, 6.066, 12.26], [5.525, 2.455, 12.278], [1.933, 6.761, 15.161], [5.92, 1.066, 9.976], [2.612, 2.731, 11.223], [3.788, 9.513, 8.159], [1.086, 4.467, 8.068], [6.609, 2.054, 5.507], [2.963, 7.455, 6.189], [2.934, 9.153, 12.16], [4.731, 3.863, 5.882], [9.344, 4.71, 12.993], [4.725, 4.638, 9.668], [4.02, 1.155, 5.353], [2.599, 10.123, 10.942], [9.854, 9.356, 11.915], [5.497, 7.623, 12.495], [8.201, 5.135, 7.188], [9.337, 1.757, 5.759], [6.716, 5.608, 6.619], [7.859, 2.462, 10.886], [8.079, 3.522, 7.216], [2.84, 0.066, 7.391], [6.01, 0.874, 8.382], [4.865, 5.882, 10.683], [5.057, 2.26, 6.039], [9.622, 5.495, 6.418], [9.254, 1.777, 10.457], [6.222, 2.414, 10.875], [3.342, 8.028, 7.666], [1.396, 0.926, 5.311], [5.08, 5.308, 6.607], [9.584, 0.227, 12.73], [7.233, 7.676, 15.018], [7.493, 1.018, 7.703], [2.805, 1.746, 14.627], [6.599, 5.112, 12.611], [1.676, 6.366, 6.206], [6.098, 3.73, 9.809], [6.977, 10.476, 13.958], [9.764, 2.958, 9.456], [4.261, 6.503, 5.808], [3.664, 9.686, 9.769], [2.962, 1.142, 11.478], [0.707, 5.04, 6.555], [10.104, 9.47, 10.309], [0.707, 1.94, 7.584], [0.106, 5.731, 10.325], [5.08, 1.998, 7.652], [1.982, 3.557, 12.452], [9.142, 4.662, 21.15], [5.497, 10.049, 18.971], [9.118, 10.319, 19.015], [3.89, 2.076, 22.255], [7.39, 2.077, 22.257], [6.781, 1.203, 14.966], [5.639, 6.025, 22.63], [3.77, 0.7, 18.375], [2.176, 10.16, 19.115], [5.907, 7.292, 18.642], [4.181, 4.9, 16.892], [9.182, 8.871, 17.235], [0.386, 8.799, 20.874], [9.143, 3.22, 22.679], [3.89, 8.798, 20.87], [4.504, 10.491, 16.529], [7.691, 2.373, 17.458], [3.894, 6.077, 20.671], [5.75, 4.805, 18.96], [5.641, 7.772, 15.343], [7.384, 8.797, 20.872], [9.135, 9.911, 21.157], [7.388, 6.078, 20.671], [9.136, 0.777, 22.629], [2.161, 5.335, 18.948], [0.344, 6.156, 18.504], [5.638, 9.915, 21.16], [7.395, 3.548, 20.863], [2.139, 3.218, 22.673], [0.518, 0.797, 18.586], [7.359, 9.859, 17.201], [5.832, 3.655, 17.172], [9.143, 4.871, 19.013], [0.391, 6.079, 20.67], [5.643, 4.665, 21.148], [5.639, 0.78, 22.636], [0.387, 7.322, 22.26], [0.966, 7.852, 17.572], [3.889, 7.323, 22.26], [5.072, 3.131, 15.288], [9.134, 8.466, 22.684], [5.289, 2.058, 18.306], [9.4, 3.541, 17.034], [3.76, 7.798, 17.453], [7.553, 6.119, 18.448], [0.389, 2.075, 22.253], [2.138, 6.023, 22.626], [3.893, 3.547, 20.861], [2.138, 0.776, 22.626], [0.386, 0.828, 20.67], [9.124, 7.456, 18.682], [7.212, 0.812, 18.544], [7.385, 7.322, 22.261], [7.487, 4.797, 16.861], [4.712, 1.169, 14.885], [2.138, 9.91, 21.155], [5.537, 8.666, 17.263], [4.019, 6.119, 18.47], [1.951, 9.382, 15.445], [10.389, 5.291, 16.756], [5.385, 10.205, 13.557], [10.388, 0.359, 14.067], [3.896, 0.828, 20.672], [2.138, 8.466, 22.682], [1.149, 0.927, 15.482], [10.369, 2.597, 18.401], [7.386, 0.828, 20.673], [0.391, 3.548, 20.859], [5.636, 8.469, 22.689], [2.142, 4.662, 21.148], [9.139, 6.025, 22.628], [5.641, 3.222, 22.674], [5.066, 9.231, 11.632], [9.757, 6.227, 15.137], [0.016, 2.712, 15.519], [3.641, 8.096, 14.028], [10.094, 8.068, 15.557], [8.054, 4.039, 9.649], [10.392, 0.006, 16.856], [7.715, 7.436, 16.58], [7.962, 0.396, 12.754], [10.123, 3.037, 13.536], [2.887, 4.311, 14.794], [0.497, 4.838, 11.814], [2.174, 1.463, 17.356], [6.157, 3.502, 13.626]]}, "structure_after_r2SCAN": {"cell_angstrom": [10.5, 10.5, 28.0], "elements": "O O Si O O O O O O Si Si O Si Si Si O O O Si O O O Si O O O Si Si O O Si O O O Si O Si O O Si O O O O O Si O Si O Si Si O O Si Si Si O O O O O Si O O O O Si Si O O O O Hf O O Hf Hf O O Hf O O O Hf O O O O O O O O O Hf O O O Hf Hf O O Hf O Hf O O Hf O Hf O Hf O O O Hf O Hf Hf O O O O O Hf Hf O Hf Hf Hf Hf O O O O O O Hf O O O O Hf O O Li Li O Pr O Li O O O Li Pr Li O Li", "tags": "01111011100000101111101111100001011011100010001001100011011011101101010121122121111122211211222211222111122221212111122222112112111111221122222211111111111111", "positions_angstrom": [[4.499, 5.243, 8.136], [1.619, 2.483, 9.975], [8.265, 5.74, 12.581], [8.356, 6.561, 11.177], [4.22, 5.692, 13.261], [5.368, 9.921, 7.966], [8.19, 6.66, 13.957], [7.866, 9.195, 14.402], [9.661, 8.144, 9.471], [0.792, 3.009, 8.786], [7.914, 2.068, 6.512], [8.447, 5.785, 8.645], [2.76, 0.124, 5.772], [0.438, 2.083, 6.002], [9.388, 6.56, 9.882], [2.792, 8.955, 5.358], [3.711, 3.614, 10.331], [1.246, 9.917, 10.06], [1.372, 8.116, 15.754], [9.285, 0.278, 9.753], [10.162, 1.583, 11.784], [0.823, 3.657, 5.617], [5.375, 6.101, 12.182], [5.583, 2.426, 12.308], [2.083, 6.839, 15.001], [5.935, 1.058, 9.979], [2.629, 2.745, 11.207], [3.788, 9.513, 8.159], [1.086, 4.467, 8.068], [6.609, 2.054, 5.507], [2.963, 7.455, 6.189], [2.946, 9.166, 12.128], [4.731, 3.863, 5.882], [9.451, 4.713, 12.86], [4.758, 4.624, 9.652], [4.02, 1.155, 5.353], [2.633, 10.133, 10.914], [10.048, 9.333, 11.836], [5.636, 7.658, 12.359], [8.201, 5.135, 7.188], [9.337, 1.757, 5.759], [6.716, 5.608, 6.619], [7.891, 2.45, 10.883], [8.079, 3.522, 7.216], [2.84, 0.066, 7.391], [6.01, 0.874, 8.382], [4.94, 5.881, 10.628], [5.057, 2.26, 6.039], [9.622, 5.495, 6.418], [9.277, 1.76, 10.425], [6.255, 2.397, 10.877], [3.342, 8.028, 7.666], [1.396, 0.926, 5.311], [5.08, 5.308, 6.607], [9.724, 0.206, 12.63], [7.423, 7.727, 14.888], [7.493, 1.018, 7.703], [2.987, 1.868, 14.44], [6.713, 5.137, 12.53], [1.676, 6.366, 6.206], [6.125, 3.704, 9.807], [7.124, 10.478, 13.756], [9.764, 2.956, 9.43], [4.261, 6.503, 5.808], [3.72, 9.684, 9.768], [2.988, 1.158, 11.446], [0.707, 5.04, 6.555], [10.194, 9.475, 10.22], [0.707, 1.94, 7.584], [0.164, 5.75, 10.233], [5.08, 1.998, 7.652], [1.996, 3.598, 12.414], [9.369, 4.81, 20.939], [5.712, 10.176, 18.754], [9.339, 10.459, 18.812], [4.117, 2.224, 22.044], [7.617, 2.224, 22.046], [6.975, 1.275, 14.686], [5.866, 6.173, 22.419], [3.992, 0.842, 18.124], [2.415, 10.314, 18.904], [6.104, 7.426, 18.451], [4.37, 5.008, 16.716], [9.393, 9.003, 17.072], [0.613, 8.947, 20.663], [9.37, 3.368, 22.468], [4.117, 8.946, 20.66], [4.722, 10.634, 16.283], [7.908, 2.496, 17.23], [4.121, 6.224, 20.46], [5.972, 4.942, 18.752], [5.836, 7.807, 15.196], [7.612, 8.945, 20.661], [9.362, 10.059, 20.946], [7.615, 6.226, 20.46], [9.363, 0.924, 22.418], [2.38, 5.473, 18.744], [0.554, 6.277, 18.304], [5.865, 10.062, 20.949], [7.622, 3.696, 20.652], [2.366, 3.366, 22.462], [0.75, 0.946, 18.386], [7.58, 10.001, 17.0], [6.052, 3.777, 16.986], [9.357, 4.997, 18.799], [0.618, 6.227, 20.459], [5.87, 4.812, 20.937], [5.866, 0.928, 22.425], [0.614, 7.469, 22.049], [1.174, 7.976, 17.392], [4.116, 7.47, 22.049], [5.271, 3.218, 15.134], [9.361, 8.614, 22.473], [5.528, 2.185, 18.127], [9.621, 3.663, 16.818], [3.968, 7.932, 17.227], [7.761, 6.251, 18.254], [0.616, 2.223, 22.042], [2.365, 6.17, 22.415], [4.12, 3.694, 20.65], [2.366, 0.924, 22.416], [0.613, 0.976, 20.459], [9.345, 7.579, 18.507], [7.422, 0.95, 18.333], [7.612, 7.47, 22.05], [7.694, 4.926, 16.657], [4.9, 1.297, 14.572], [2.365, 10.058, 20.944], [5.748, 8.802, 17.079], [4.233, 6.26, 18.264], [2.155, 9.471, 15.256], [10.62, 5.402, 16.55], [5.536, 10.192, 13.383], [10.495, 0.392, 13.976], [4.123, 0.976, 20.461], [2.365, 8.613, 22.471], [1.357, 1.006, 15.281], [10.594, 2.741, 18.184], [7.613, 0.976, 20.462], [0.618, 3.696, 20.648], [5.862, 8.617, 22.478], [2.369, 4.81, 20.937], [9.366, 6.172, 22.417], [5.868, 3.37, 22.464], [5.151, 9.238, 11.475], [10.028, 6.334, 14.928], [0.263, 2.822, 15.32], [3.827, 8.123, 13.941], [10.277, 8.179, 15.384], [8.088, 4.035, 9.654], [10.633, 0.113, 16.684], [7.911, 7.558, 16.446], [8.101, 0.318, 12.525], [10.367, 3.084, 13.36], [3.034, 4.373, 14.736], [0.618, 4.921, 11.735], [2.384, 1.614, 17.142], [6.413, 3.518, 13.559]]}, "notes_on_the_results": {"known_limit": "Where our DFT code holds a lanthanide's 4f shell in the core, it uses pslibrary's PAW files with an added f projector. That projector was set by agreement with VASP, so a repeat in VASP isn't wholly independent. "}, "run_times": ["melt and quench of 2 cells with the learned potential PET-MAD, 64 runs (158 atoms): 2,025 to 6,160 s each on 4 vCPUs (AMD EPYC, Intel Xeon).", "r²SCAN relaxation in our DFT code, 128 runs (158 atoms): 114 to 981 s each on 16 vCPUs (AMD EPYC, Intel Xeon).", "HSE06 single point in our DFT code, 4 runs (158 atoms): 711 to 928 s each on 16 vCPUs (Intel Xeon)."]}